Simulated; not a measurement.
{"formula": "InAs", "space_group": "F-43m", "property": "the thermal expansion, the Grüneisen parameter, and the volume and bulk modulus when warm", "method": {"name": "quasi-harmonic phonons, starting from the crystal as relaxed in r²SCAN+rVV10", "program": "The DFT code; the learned potential PET-OMAD; the learned potential PET-MAD; the learned potential PET-OMat", "settings": {"functional": "PBEsol", "axes": false}, "run_in": "PBEsol", "by_quantity": ["bulk modulus: PBEsol, Reuss's bound at 300 K, on the crystal relaxed again in that", "Grüneisen parameter, linear thermal expansion: PBEsol, quasi-harmonic to first order, at 300 K, on the crystal relaxed again in that", "heat capacity: PBEsol, quasi-harmonic to first order, at constant pressure, with the electrons' part, if any, at 300 K, on the crystal relaxed again in that", "mean linear thermal expansion: PBEsol, quasi-harmonic to first order, on the crystal relaxed again in that"], "in_general": "Phonons at a few wavevectors are calculated with the crystal pulled and pushed, after relaxing it in the chosen functional. Grüneisen's relation gives the expansion, at the volume of 0 K. Further anharmonicity and magnetic disorder are left out. For 50 simple crystals at 300 K, PBEsol and r²SCAN were typically 5–10% off measurement, and one time in ten a quarter off (Adachi, 2009; Corruccini and Gniewek, 1961; others). The DFT code gives the forces and stresses. Our own scripts take the compliance and the phonons by finite differences, and sum over the modes. Learned potentials, on structures that they relaxed, usually guide the choice of wavevectors and swelling.", "caveats": ["Learned potentials only chose its wavevectors and screened its stability.", "This first-order formula was chosen here over the full quasi-harmonic one because it matched measured expansions better, and this crystal may have been among those compared."]}, "values": {"mean_linear_thermal_expansion_at_300_K_by_PBEsol_in_10⁻⁶/K": 5.2, "mean_linear_thermal_expansion_from_300_to_1000_K_by_PBEsol_in_10⁻⁶/K": 5.6, "mean_Grüneisen_parameter_at_300_K_by_PBEsol": 0.61, "thermal_pressure_coefficient_at_300_K_by_PBEsol_in_MPa/K": 0.85, "Reuss_bulk_modulus_at_300_K_by_PBEsol_in_GPa": "54.4 (and 55.7 at 0 K without vibrations)", "heat_capacity_at_constant_pressure_at_300_K_by_PBEsol_in_J/(K·mol_of_atoms)": 23.9, "volume_at_300_K_with_vibrations_by_PBEsol_in_Å³_per_atom": "28.35 (and 28.19 without them)", "mean_linear_thermal_expansion_at_300_K_in_the_full_quasi-harmonic_approximation_by_PBEsol_in_10⁻⁶/K": 5.3, "share_of_the_positive_part_of_the_expansion_at_300_K_that_modes_with_a_negative_Grüneisen_parameter_cancel_by_PBEsol_in_%": 33}, "structure": {"cell": {"a": 6.083}, "sites": [["In", "4a", 0, 0, 0], ["As", "4c", 0.25, 0.25, 0.25]], "relaxed_in": "r²SCAN+rVV10", "starting_structure": "a measured one from the Crystallography Open Database"}, "notes_on_the_results": {"notes": ["Thermal expansion, quasi-harmonic to first order, in the DFT code with PBEsol, after relaxing the crystal again in that method, to 28.19 Å³ per atom. There it has lost its gap, so these are the phonons of another electronic state. The phonons are frozen waves at 6 special wavevectors, in supercells of up to 12 atoms, with the crystal pulled and pushed by up to 0.8%. The wavevectors were chosen by the learned potentials PET-OMAD and PET-MAD, which give 4.8 and 4.7 × 10⁻⁶/K for the mean coefficient, on structures that the potentials relaxed and DFT didn't. In our tests such a set typically missed a denser one's mean coefficient by 1%, and one time in ten by 4%.", "At 300 K the mean linear coefficient is 5.2 × 10⁻⁶/K. The mean coefficient is 2.1 at 100 K, 4.5 at 200 K, 5.4 at 400 K, 5.5 at 500 K, 5.6 at 700 K, 5.7 at 1000 K and 5.7 at 1300 K, and averages 5.6 from 300 to 1000 K. The modes and the stiffness are kept as at 0 K, so a real crystal's coefficient usually rises further when hot.", "At 300 K the coefficient is the mean Grüneisen parameter, 0.61, times the heat capacity, 1.40 J/(K cm³), over three times the bulk modulus, 55.0 GPa by Reuss's bound, all at the volume that zero-point motion gives at 0 K. The first two multiply to the thermal pressure coefficient, by which the pressure rises at fixed volume: 0.85 MPa/K. The full quasi-harmonic approximation, which lets the crystal soften as it swells and here, as a simplification, takes each frequency as a straight line in the strain, gives 5.3 × 10⁻⁶/K, which is no surer.", "The lowest third of the modes, at 53 cm⁻¹ on average and with 68% of their kinetic energy on In, have a Grüneisen parameter of −0.80, and add −2.4 × 10⁻⁶/K to the mean coefficient. For the middle third (160 cm⁻¹, 51% on In) those are 1.22 and 3.4, and for the highest (213 cm⁻¹, 69% on As) 1.49 and 4.1. In our test, a finer set of wavevectors typically moved such a parameter by under 0.1, but by up to 0.4, and a frequency by up to 6%.", "Modes with a negative Grüneisen parameter, which stiffen as the crystal swells, take 2.5 × 10⁻⁶/K from the mean coefficient, which is 33% of what the rest adds. They lie at 50 cm⁻¹ on average, with 68% of their kinetic energy on In.", "Zero-point motion changes the static crystal's volume by +0.31%, and warming to 300 K by a further +0.25%, which makes 28.35 Å³ per atom. That takes the bulk modulus from the static crystal's 55.7 GPa to 54.4. The heat capacity at 300 K is 23.8 J/(K·mol of atoms) at constant volume, and 23.9 at constant pressure.", "The calculated modes' frequencies follow, in cm⁻¹ at the volume of 0 K, with each one's Grüneisen parameter under an even pressure in brackets. At q = (1/6, 1/6, 1/6), which stands for 7.4% of the zone: 2 × 27 (−0.59), 66 (1.18), 2 × 208 (1.39), 223 (1.22). At L, which stands for 3.7% of the zone: 2 × 41 (−2.07), 147 (0.70), 199 (1.58), 2 × 208 (1.51). At q = (1/2, 1/6, 1/6), which stands for 22.2% of the zone: 45 (−1.07), 53 (−0.21), 105 (1.16), 204 (1.48), 207 (1.52), 218 (1.29). At q = (1/2, 1/2, 1/6), which stands for 22.2% of the zone: 47 (−1.21), 62 (−0.27), 126 (1.00), 195 (1.49), 207 (1.53), 218 (1.46). At q = (5/6, 1/6, 1/6), which stands for 22.2% of the zone: 50 (−1.94), 62 (−0.77), 145 (1.19), 191 (1.37), 208 (1.63), 216 (1.55). At q = (5/6, 1/2, 1/6), which stands for 22.2% of the zone: 57 (−0.82), 71 (−0.34), 138 (1.15), 183 (1.45), 208 (1.63), 220 (1.52). Here q is in the reciprocal axes of the conventional cell.", "In DFT the crystal is stable at the wavevectors that were calculated, near the volume that zero-point motion gives it, and hasn't been tested elsewhere. The electrons are smeared by 0.25 eV, which can hide an instability that comes from states near the Fermi level. The crystal is stable throughout the zone in the learned potentials PET-OMAD, PET-MAD and PET-OMat, on structures that the potentials relaxed and DFT didn't. Left out are defects, melting and other changes of phase, and any anharmonicity beyond the modes' shift with strain."], "on_the_method": {"caveats": ["The wavevectors were chosen by the learned potentials PET-OMAD and PET-MAD, which give 4.8 and 4.7 × 10⁻⁶/K for the mean coefficient, on structures that the potentials relaxed and DFT didn't. In our tests such a set typically missed a denser one's mean coefficient by 1%, and one time in ten by 4%.", "For the middle third (160 cm⁻¹, 51% on In) those are 1.22 and 3.4, and for the highest (213 cm⁻¹, 69% on As) 1.49 and 4.1. In our test, a finer set of wavevectors typically moved such a parameter by under 0.1, but by up to 0.4, and a frequency by up to 6%."]}}, "run_times": {"this_calculation": ["PBEsol single point, 45 runs: from 1 s (2 atoms, 6×6×6 k-mesh) to 90 s (12 atoms, 100 k-points) on 4 vCPUs (Intel Xeon), summing to 34 min.", "PBEsol relaxation, 2 runs (2 atoms): 10 s (16×16×16 k-mesh, 2 steps) and 32 s (12×12×12 k-mesh, 4 steps) on 4 vCPUs (Intel Xeon).", "The learned potential PET-OMAD, relaxation, and quasi-harmonic phonons in supercells (2-atom unit cell): 20 s on 4 vCPUs (Intel Xeon).", "The learned potential PET-MAD, relaxation, and quasi-harmonic phonons in supercells (2-atom unit cell): 31 s on 4 vCPUs (Intel Xeon).", "The learned potential PET-OMat, relaxation, and quasi-harmonic phonons in supercells (2-atom unit cell): 24 s on 4 vCPUs (Intel Xeon).", "Together these used 2.4 vCPU-hours."]}}